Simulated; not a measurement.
{"formula": "Mg3CoPd2Sn3", "space_group": "P-62m", "property": "magnetic ground state among collinear orders", "method": {"name": "r²SCAN", "program": "dft", "known_error": "On metals of V to Ni other than oxides and halides in our tests, it told rightly whether a magnet has a net moment or is an antiferromagnet in 82 of 96, made strong magnets' net moments 14% too large on average, and gave moments to 13 of 22 that have no magnetic order. Its competing phases and elements may have used any of our builds. Put on one zero, their energies agreed within 0.13 meV per atom in nine of ten, but about one magnetic run in fifty ended in another state."}, "notes": ["The moments are spins alone, and a site's is that within a sphere whose radius is about 0.4 of its atom's shortest bond.", "The values with spin–orbit coupling rest on a further run, with no atom moved and the spins started along c. All the others leave it out.", "r²SCAN puts the magnetic metals Cr, Fe and Co too low in energy beside many of their compounds, so one that has been made can seem unstable, most of all where that element is among its competing phases. r²SCAN puts grey tin, the reference for Sn, about 0.1 eV per atom too far below white tin, the metal (against the real difference in Mehl et al., arXiv:2010.07168). So a metal's formation energy can be about 0.1 eV too high for each Sn atom, as our fit to measured intermetallics also finds, with a wide scatter. That changes its energy above the hull only where elemental Sn is a competing phase.", "Plain r²SCAN's moments in the antiferromagnetic metals that we tested were about right where the measured ones are large, but 1 to 2 μB too high where those are about 2 μB or less. Plain r²SCAN also gives moments, small or large, to many metals that have no magnetic order."], "caution": "Some of these results are doubtful; see the notes after them.", "structure": {"cell": {"a": 7.55, "c": 3.289}, "sites": [["Mg", "3f", 0.3878, 0, 0], ["Co", "1a", 0, 0, 0], ["Pd", "2d", "1/3", "2/3", 0.5], ["Sn", "3g", 0.7291, 0, 0.5]], "relaxed_in": "r²SCAN", "starting_structure": "a calculated one from the Alexandria database"}, "values": {"magnetic_order": "antiferromagnetic", "kind_of_order_is_decided_in_this_method": false, "net_moment_μB_per_formula_unit": 0.0, "site_moments_μB": {"Co": [0.93, -0.93]}, "with_spin_orbit": {"sizes_of_spin_moments_μB": {"Co": 0.97}}, "without_it_on_the_same_k_points": {"sizes_of_spin_moments_μB": {"Co": 0.97}}, "list_of_orders": [{"order": "parallel spins", "energy_meV_per_magnetic_atom": 0}, {"order": "the ground state's order (spins opposed in none of the Co–Co pairs at 3.30 Å and 2/3 at 7.54 Å)", "energy_meV_per_magnetic_atom": 1.9}, {"order": "spins opposed in half of the Co–Co pairs at 3.30 Å and none at 7.54 Å", "energy_meV_per_magnetic_atom": 31}, {"order": "no moments", "energy_meV_per_magnetic_atom": 41}, {"order": "spins opposed in all of the Co–Co pairs at 3.30 Å and 2/3 at 7.54 Å (0.3 μB on Co)", "energy_meV_per_magnetic_atom": 65}]}, "ground_state": {"method": "r²SCAN", "program": "dft", "energy_above_hull_meV_per_atom": 37}, "notes_on_the_results": {"notes": ["By their coarse meshes of k-points, the list's energies can be several meV off.", "The magnetic order is undecided, since the lowest states are too close to rank with confidence. One of them has a net moment of 0.9 μB per formula unit, and the values are for another. Spins are parallel out to 6.58 Å, and opposed in 2/3 of the Co–Co pairs at 7.55 Å and in 2/3 at 8.24 Å. The spins form alternating (100) layers, 6.5 Å apart.", "This is the lowest state found from seven collinear starts. The list's distances and energies, per Co, are from rougher runs with fewer k-points, on the structure relaxed from parallel spins. With the two compared states relaxed and with the full k-points, this state lies 2.5 meV per Co below parallel spins. The list leaves out further states, from +43 up."]}}